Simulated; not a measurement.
{"material": "amorphous La₀.₇Sc₀.₃O₁.₅ on InGaAs₂", "family": "amorphous insulators on silicon, germanium and other cubic channels", "design": {"channel": "InGaAs2", "host": "La", "guest": "Sc", "share": 0.3, "nitrogen": 0}, "what": "one periodic stack of amorphous La₀.₇Sc₀.₃O₁.₅ and InGaAs₂(001), with two interfaces", "formula": "Ga24In24La35Sc15As40O87", "method": "A stack is periodic, with two abrupt interfaces on InGaAs₂(001), and has no native oxide, interlayer, hydrogen or fixed charge. Both of the channel's faces end in Ga and In. The insulator has just enough extra anions to take the electrons of the faces' cut bonds. The channel is an unstrained, ordered cell of eight atoms, and not a random alloy. The insulator was melted and quenched between the faces by the learned potential PET-MAD, with every mass set to 25 u, under restraints that keep the channel whole, its back bonds free of anions, the anions apart and the film unpolarised. Then r²SCAN relaxed it for up to about eight steps at one k-point, with the channel's inner planes held, and lined up the two sides by the potentials at their atoms. The insulator's edges are medians over 6 cells of the glass alone, which PET-MAD quenched and r²SCAN relaxed. They are from PBE0 with 1/ε∞ of exact exchange, in one snapshot of PET-MAD's zero-point and 300 K vibrations. The channel's edges are HSE06's at r²SCAN's lattice, with the valence edge raised as spin–orbit coupling raises r²SCAN's. The code is our DFT code, but for the channel's lattice and spin–orbit shift and the glass's ε∞, which are VASP's.", "check_against_measurements": {"summary": "This method failed its check, against internal photoemission from one group on 12 channels and photoemission from seven groups on silicon. Between channels, a change in the insulator's conduction edge over the channel's valence edge was 0.68 eV off (root mean square), where 0.5 was allowed and predicting no change gives 0.70. A change of insulator was 0.69 eV off for electrons, against 0.64, and 0.87 for holes, against 0.92. Without silica, both were about twice as far off as predicting no change. Against internal photoemission, the conduction edges of insulators other than silica lay 0.5 eV too low on silicon, on average, and 0.5 eV too high on germanium. Barriers for holes were 0.7 eV too high on average, and Al₂O₃'s and HfO₂'s on silicon 0.9 to 2.3 eV too high. Nine of the alloy channels weren't compared, SiGe among them. The channel's gap, which the barrier for electrons subtracts, is unchecked, as are the density, the permittivity and the bonds.", "properties": {}}, "caveats": ["The potential feels no long-range field, and it sets where the ions near the interface end up, and so the interface's dipole. Melting eight pairs again in r²SCAN moved their mean barriers by up to 0.7 eV, and the standard errors leave that out.", "A stack has a gap if r²SCAN gives it over 0.3 eV at its one k-point. The others are averaged in, and the mean is unsound if they are the majority.", "By our own rule, a cell is partly crystallised if its cations' strongest Bragg peak is over half a perfect crystal's. Glassy ones have 0.15 to 0.4 of it, and some lie between.", "The hybrid's gaps of these glasses can miss those of real films by about 2 eV either way. Silica's is 9.9 eV against a measured 8.9 (Afanas'ev and Stesmans, 2000)."], "this_stack": {"electron_barrier_ev": 2.589, "hole_barrier_ev": 2.064, "r2scan_gap_at_one_k_point_ev": 1.545}, "mean_of_all_stacks": {"electron_barrier_ev": 2.641, "hole_barrier_ev": 2.011, "percent_with_a_gap": 100.0}, "partly_crystallised": false, "strongest_bragg_peak_of_the_cations": 0.36, "mean_atom_of_the_channel_faces": {"bonds_to_insulator_anions": 2.062, "bonds_to_insulator_cations": 0.0, "bonds_along_the_face": 0.0, "share_with_under_four_bonds": 0.062}, "largest_force_left_ev_angstrom": 0.199, "quench_ps": 14.4, "structure_from_learned_potential": {"lattice_angstrom": [[11.782, 0.0, 0.0], [0.0, 11.782, 0.0], [0.0, 0.0, 33.222]], "sites_fractional": [["Ga", 0.032, 0.0107, 0.444], ["In", 0.2292, 0.2544, 0.45], ["Ga", 0.9961, 0.5077, 0.4415], ["In", 0.2915, 0.7881, 0.4447], ["Ga", 0.4835, 0.979, 0.4287], ["In", 0.8028, 0.2745, 0.447], ["Ga", 0.5412, 0.5103, 0.453], ["In", 0.7521, 0.7344, 0.4539], ["As", 0.1155, 0.3789, 0.3986], ["As", 0.3842, 0.144, 0.4031], ["As", 0.1296, 0.8753, 0.3988], ["As", 0.4012, 0.6261, 0.4054], ["As", 0.6311, 0.3721, 0.4054], ["As", 0.8983, 0.1235, 0.4], ["As", 0.6277, 0.8641, 0.3984], ["As", 0.8837, 0.6367, 0.3985], ["Ga", 0.0038, 0.251, 0.3537], ["In", 0.2562, 0.0091, 0.3545], ["Ga", 0.0035, 0.7528, 0.3542], ["In", 0.2572, 0.5074, 0.3569], ["Ga", 0.508, 0.2568, 0.3565], ["In", 0.754, 0.0032, 0.3553], ["Ga", 0.5024, 0.7501, 0.3544], ["In", 0.7521, 0.5025, 0.3558], ["As", 0.1151, 0.125, 0.3103], ["As", 0.385, 0.375, 0.3103], ["As", 0.1151, 0.625, 0.3103], ["As", 0.385, 0.875, 0.3103], ["As", 0.6151, 0.125, 0.3103], ["As", 0.885, 0.375, 0.3103], ["As", 0.6151, 0.625, 0.3103], ["As", 0.885, 0.875, 0.3103], ["Ga", 0.0, 0.0, 0.266], ["In", 0.25, 0.25, 0.266], ["Ga", 0.0, 0.5, 0.266], ["In", 0.25, 0.75, 0.266], ["Ga", 0.5, 0.0, 0.266], ["In", 0.75, 0.25, 0.266], ["Ga", 0.5, 0.5, 0.266], ["In", 0.75, 0.75, 0.266], ["As", 0.1151, 0.375, 0.2216], ["As", 0.385, 0.125, 0.2216], ["As", 0.1151, 0.875, 0.2216], ["As", 0.385, 0.625, 0.2216], ["As", 0.6151, 0.375, 0.2216], ["As", 0.885, 0.125, 0.2216], ["As", 0.6151, 0.875, 0.2216], ["As", 0.885, 0.625, 0.2216], ["Ga", 0.0, 0.25, 0.1773], ["In", 0.25, 0.0, 0.1773], ["Ga", 0.0, 0.75, 0.1773], ["In", 0.25, 0.5, 0.1773], ["Ga", 0.5, 0.25, 0.1773], ["In", 0.75, 0.0, 0.1773], ["Ga", 0.5, 0.75, 0.1773], ["In", 0.75, 0.5, 0.1773], ["As", 0.1151, 0.125, 0.133], ["As", 0.385, 0.375, 0.133], ["As", 0.1151, 0.625, 0.133], ["As", 0.385, 0.875, 0.133], ["As", 0.6151, 0.125, 0.133], ["As", 0.885, 0.375, 0.133], ["As", 0.6151, 0.625, 0.133], ["As", 0.885, 0.875, 0.133], ["Ga", 0.0032, 0.9991, 0.0894], ["In", 0.2496, 0.2515, 0.089], ["Ga", 0.9987, 0.5014, 0.0892], ["In", 0.2506, 0.7476, 0.0872], ["Ga", 0.5042, 0.9981, 0.0906], ["In", 0.7472, 0.2527, 0.0877], ["Ga", 0.4982, 0.4993, 0.088], ["In", 0.7533, 0.7464, 0.089], ["As", 0.1179, 0.3835, 0.0449], ["As", 0.3925, 0.1237, 0.0484], ["As", 0.122, 0.8802, 0.0423], ["As", 0.3796, 0.6169, 0.0397], ["As", 0.6119, 0.3785, 0.0407], ["As", 0.885, 0.1199, 0.0453], ["As", 0.6214, 0.8781, 0.0457], ["As", 0.8829, 0.6198, 0.0418], ["Ga", 0.0198, 0.2338, 0.0066], ["In", 0.2501, 0.0249, 0.0012], ["Ga", 0.9958, 0.7586, 0.002], ["In", 0.2699, 0.4661, 0.9923], ["Ga", 0.4852, 0.2516, 0.0002], ["In", 0.7838, 0.9663, 0.0012], ["Ga", 0.5109, 0.7472, 0.0049], ["In", 0.7172, 0.5314, 0.9964], ["Sc", 0.4856, 0.0469, 0.5848], ["Sc", 0.896, 0.9613, 0.805], ["La", 0.7585, 0.2452, 0.947], ["O", 0.0025, 0.9218, 0.6536], ["Sc", 0.6674, 0.5986, 0.6958], ["O", 0.9044, 0.6365, 0.6082], ["O", 0.4113, 0.4282, 0.6238], ["O", 0.6868, 0.4035, 0.5902], ["O", 0.5167, 0.0335, 0.643], ["La", 0.5893, 0.575, 0.7976], ["O", 0.8786, 0.6855, 0.4973], ["O", 0.3139, 0.2864, 0.8704], ["O", 0.2525, 0.8751, 0.764], ["O", 0.5592, 0.2313, 0.7858], ["O", 0.9627, 0.4268, 0.5631], ["O", 0.0646, 0.7016, 0.5557], ["O", 0.025, 0.4371, 0.7244], ["O", 0.6686, 0.8548, 0.8897], ["O", 0.854, 0.0404, 0.857], ["O", 0.7914, 0.7321, 0.6752], ["O", 0.2147, 0.7898, 0.5015], ["La", 0.2392, 0.2283, 0.9293], ["La", 0.0763, 0.0899, 0.6212], ["La", 0.5585, 0.2892, 0.6322], ["O", 0.8932, 0.8474, 0.9741], ["La", 0.7365, 0.0096, 0.6256], ["O", 0.7508, 0.672, 0.7552], ["La", 0.8541, 0.327, 0.6228], ["O", 0.4447, 0.8227, 0.9626], ["O", 0.8066, 0.2111, 0.7536], ["Sc", 0.1172, 0.3376, 0.6837], ["Sc", 0.1913, 0.0401, 0.7719], ["O", 0.9884, 0.2234, 0.672], ["O", 0.2816, 0.6699, 0.7172], ["O", 0.4322, 0.8606, 0.8775], ["O", 0.6218, 0.614, 0.6395], ["O", 0.8478, 0.8718, 0.5865], ["O", 0.8442, 0.1777, 0.4977], ["O", 0.1274, 0.9179, 0.5803], ["O", 0.257, 0.4193, 0.7111], ["O", 0.8885, 0.8747, 0.7493], ["O", 0.3634, 0.3224, 0.9759], ["O", 0.7542, 0.4263, 0.8139], ["O", 0.3591, 0.8927, 0.6851], ["O", 0.2619, 0.0231, 0.828], ["La", 0.4285, 0.3617, 0.7452], ["La", 0.8021, 0.5348, 0.5299], ["O", 0.3987, 0.701, 0.6256], ["O", 0.3059, 0.1698, 0.7582], ["La", 0.3099, 0.4847, 0.8655], ["O", 0.6175, 0.8424, 0.6117], ["O", 0.6565, 0.5945, 0.4754], ["La", 0.343, 0.0976, 0.6893], ["O", 0.7051, 0.8699, 0.4917], ["Sc", 0.7431, 0.7206, 0.6127], ["La", 0.1612, 0.8317, 0.6974], ["La", 0.2499, 0.7617, 0.938], ["O", 0.434, 0.206, 0.584], ["La", 0.2843, 0.8246, 0.8337], ["Sc", 0.0598, 0.5524, 0.588], ["O", 0.405, 0.9133, 0.4694], ["La", 0.398, 0.1628, 0.8239], ["O", 0.1351, 0.1513, 0.9846], ["La", 0.2779, 0.535, 0.5019], ["O", 0.0889, 0.6715, 0.9694], ["O", 0.7267, 0.2005, 0.6484], ["O", 0.087, 0.4555, 0.6411], ["O", 0.228, 0.5263, 0.5718], ["La", 0.8444, 0.4014, 0.7524], ["La", 0.288, 0.5618, 0.6591], ["Sc", 0.7413, 0.8323, 0.7193], ["La", 0.2143, 0.9954, 0.523], ["O", 0.4713, 0.7538, 0.7963], ["O", 0.5664, 0.1838, 0.9605], ["La", 0.5489, 0.7024, 0.9087], ["O", 0.2102, 0.3416, 0.5047], ["O", 0.613, 0.6585, 0.9758], ["La", 0.6293, 0.1144, 0.7319], ["La", 0.8493, 0.9034, 0.9026], ["O", 0.1276, 0.6982, 0.6363], ["La", 0.2744, 0.314, 0.5842], ["O", 0.0963, 0.5925, 0.4719], ["O", 0.7966, 0.4805, 0.6886], ["O", 0.4189, 0.6747, 0.5385], ["O", 0.9829, 0.5809, 0.7989], ["O", 0.92, 0.165, 0.5848], ["Sc", 0.0394, 0.7407, 0.4989], ["La", 0.9403, 0.0684, 0.7162], ["Sc", 0.9106, 0.7151, 0.7732], ["O", 0.7506, 0.0344, 0.9445], ["La", 0.5844, 0.9082, 0.824], ["O", 0.4928, 0.233, 0.6973], ["O", 0.159, 0.1584, 0.5607], ["La", 0.9534, 0.5973, 0.6766], ["O", 0.126, 0.1174, 0.471], ["O", 0.9313, 0.7992, 0.8291], ["O", 0.6456, 0.5761, 0.8671], ["O", 0.6768, 0.6648, 0.5595], ["O", 0.1529, 0.0348, 0.7089], ["O", 0.1849, 0.437, 0.9366], ["Sc", 0.4944, 0.8228, 0.6528], ["La", 0.7246, 0.1946, 0.8268], ["Sc", 0.0014, 0.8119, 0.6044], ["O", 0.9512, 0.2992, 0.9628], ["O", 0.194, 0.6093, 0.83], ["O", 0.7828, 0.4653, 0.9434], ["O", 0.0377, 0.6939, 0.7302], ["O", 0.9036, 0.4107, 0.4732], ["O", 0.3611, 0.6284, 0.9091], ["La", 0.8211, 0.9936, 0.5247], ["O", 0.5731, 0.497, 0.7324], ["La", 0.5236, 0.5531, 0.5836], ["O", 0.6387, 0.0241, 0.5599], ["Sc", 0.0338, 0.6587, 0.8507], ["Sc", 0.7786, 0.4723, 0.873], ["La", 0.1609, 0.5576, 0.7601], ["Sc", 0.4207, 0.8299, 0.7421], ["La", 0.9917, 0.4948, 0.9492], ["O", 0.7581, 0.3024, 0.8842], ["O", 0.3834, 0.9287, 0.5615], ["O", 0.3236, 0.0457, 0.944], ["O", 0.4946, 0.9758, 0.7598], ["La", 0.5567, 0.8205, 0.5334], ["O", 0.0211, 0.0542, 0.7806], ["O", 0.222, 0.2242, 0.6469], ["O", 0.7504, 0.9882, 0.6955], ["La", 0.2667, 0.7548, 0.5754], ["O", 0.941, 0.5508, 0.8852], ["O", 0.567, 0.7769, 0.7065], ["O", 0.728, 0.0014, 0.7895], ["La", 0.5189, 0.0039, 0.9258], ["O", 0.4483, 0.4564, 0.4916], ["O", 0.5564, 0.0814, 0.8596], ["O", 0.4182, 0.4693, 0.807], ["O", 0.0004, 0.925, 0.4905], ["La", 0.0084, 0.2625, 0.5244], ["O", 0.1393, 0.7771, 0.8837]]}, "structure_after_r2scan": {"lattice_angstrom": [[11.782, 0.0, 0.0], [0.0, 11.782, 0.0], [0.0, 0.0, 33.222]], "sites_fractional": [["Ga", 0.0184, 0.0067, 0.4423], ["In", 0.221, 0.2492, 0.4506], ["Ga", 0.9834, 0.5029, 0.4404], ["In", 0.2794, 0.7836, 0.445], ["Ga", 0.4762, 0.9738, 0.429], ["In", 0.7911, 0.2701, 0.4445], ["Ga", 0.5232, 0.5068, 0.4488], ["In", 0.7375, 0.7252, 0.4545], ["As", 0.1104, 0.3756, 0.3986], ["As", 0.3804, 0.1419, 0.4037], ["As", 0.1225, 0.8731, 0.398], ["As", 0.3941, 0.6289, 0.4032], ["As", 0.6226, 0.3683, 0.4034], ["As", 0.8925, 0.1232, 0.3978], ["As", 0.6221, 0.8609, 0.3983], ["As", 0.876, 0.6365, 0.398], ["Ga", 0.0024, 0.2495, 0.3534], ["In", 0.2534, 0.0063, 0.3553], ["Ga", 0.0001, 0.7497, 0.3543], ["In", 0.2531, 0.5041, 0.3574], ["Ga", 0.5048, 0.2534, 0.356], ["In", 0.7495, 0.9992, 0.3553], ["Ga", 0.4994, 0.7494, 0.3538], ["In", 0.7487, 0.4992, 0.356], ["As", 0.1151, 0.125, 0.3103], ["As", 0.385, 0.375, 0.3103], ["As", 0.1151, 0.625, 0.3103], ["As", 0.385, 0.875, 0.3103], ["As", 0.6151, 0.125, 0.3103], ["As", 0.885, 0.375, 0.3103], ["As", 0.6151, 0.625, 0.3103], ["As", 0.885, 0.875, 0.3103], ["Ga", 0.0, 0.0, 0.266], ["In", 0.25, 0.25, 0.266], ["Ga", 0.0, 0.5, 0.266], ["In", 0.25, 0.75, 0.266], ["Ga", 0.5, 0.0, 0.266], ["In", 0.75, 0.25, 0.266], ["Ga", 0.5, 0.5, 0.266], ["In", 0.75, 0.75, 0.266], ["As", 0.1151, 0.375, 0.2216], ["As", 0.385, 0.125, 0.2216], ["As", 0.1151, 0.875, 0.2216], ["As", 0.385, 0.625, 0.2216], ["As", 0.6151, 0.375, 0.2216], ["As", 0.885, 0.125, 0.2216], ["As", 0.6151, 0.875, 0.2216], ["As", 0.885, 0.625, 0.2216], ["Ga", 0.0, 0.25, 0.1773], ["In", 0.25, 0.0, 0.1773], ["Ga", 0.0, 0.75, 0.1773], ["In", 0.25, 0.5, 0.1773], ["Ga", 0.5, 0.25, 0.1773], ["In", 0.75, 0.0, 0.1773], ["Ga", 0.5, 0.75, 0.1773], ["In", 0.75, 0.5, 0.1773], ["As", 0.1151, 0.125, 0.133], ["As", 0.385, 0.375, 0.133], ["As", 0.1151, 0.625, 0.133], ["As", 0.385, 0.875, 0.133], ["As", 0.6151, 0.125, 0.133], ["As", 0.885, 0.375, 0.133], ["As", 0.6151, 0.625, 0.133], ["As", 0.885, 0.875, 0.133], ["Ga", 0.002, 0.9985, 0.0895], ["In", 0.2447, 0.258, 0.0878], ["Ga", 0.0016, 0.4984, 0.0871], ["In", 0.2502, 0.747, 0.087], ["Ga", 0.5008, 0.0017, 0.0899], ["In", 0.7463, 0.2523, 0.0877], ["Ga", 0.4947, 0.5011, 0.0877], ["In", 0.7515, 0.7477, 0.0887], ["As", 0.1242, 0.3917, 0.0406], ["As", 0.3841, 0.1257, 0.0475], ["As", 0.114, 0.8748, 0.0426], ["As", 0.3756, 0.6155, 0.0404], ["As", 0.6065, 0.3756, 0.0416], ["As", 0.883, 0.1184, 0.0461], ["As", 0.6203, 0.8816, 0.0461], ["As", 0.8776, 0.6173, 0.0418], ["Ga", 0.0134, 0.2387, 0.0078], ["In", 0.2362, 0.0234, 0.0027], ["Ga", 0.9905, 0.7516, 0.0001], ["In", 0.2708, 0.4936, 0.979], ["Ga", 0.4737, 0.2582, 0.9995], ["In", 0.7846, 0.9639, 0.0009], ["Ga", 0.5069, 0.7478, 0.0075], ["In", 0.7101, 0.5275, 0.9969], ["Sc", 0.4631, 0.0424, 0.584], ["Sc", 0.8662, 0.947, 0.8038], ["La", 0.7431, 0.2425, 0.948], ["O", 0.9698, 0.914, 0.6514], ["Sc", 0.6389, 0.5854, 0.6955], ["O", 0.881, 0.6228, 0.606], ["O", 0.3871, 0.4225, 0.6247], ["O", 0.6728, 0.3976, 0.5855], ["O", 0.4863, 0.0088, 0.6417], ["La", 0.5604, 0.5595, 0.7974], ["O", 0.8626, 0.6728, 0.4963], ["O", 0.2835, 0.2808, 0.8697], ["O", 0.2184, 0.8631, 0.7615], ["O", 0.5297, 0.2141, 0.7871], ["O", 0.945, 0.4153, 0.5609], ["O", 0.0455, 0.6918, 0.5546], ["O", 0.9972, 0.4222, 0.7237], ["O", 0.6312, 0.8453, 0.8918], ["O", 0.8258, 0.0269, 0.856], ["O", 0.7646, 0.7178, 0.6741], ["O", 0.1959, 0.7837, 0.5001], ["La", 0.2332, 0.2272, 0.9328], ["La", 0.0525, 0.0786, 0.6198], ["La", 0.5395, 0.291, 0.6341], ["O", 0.8902, 0.8446, 0.9719], ["La", 0.7136, 0.9913, 0.6249], ["O", 0.7202, 0.66, 0.754], ["La", 0.8339, 0.3124, 0.6182], ["O", 0.4396, 0.8224, 0.9651], ["O", 0.7771, 0.1953, 0.7551], ["Sc", 0.0906, 0.3258, 0.6828], ["Sc", 0.1626, 0.0284, 0.7703], ["O", 0.9609, 0.2117, 0.6699], ["O", 0.259, 0.661, 0.7181], ["O", 0.3785, 0.8108, 0.8827], ["O", 0.6016, 0.5927, 0.6381], ["O", 0.8243, 0.86, 0.5836], ["O", 0.826, 0.1698, 0.4942], ["O", 0.1017, 0.9086, 0.5786], ["O", 0.2291, 0.4091, 0.7106], ["O", 0.8591, 0.8612, 0.7484], ["O", 0.3601, 0.3367, 0.9732], ["O", 0.725, 0.4167, 0.8138], ["O", 0.3265, 0.8812, 0.6842], ["O", 0.2371, 0.0068, 0.8256], ["La", 0.3988, 0.3473, 0.7448], ["La", 0.7798, 0.5208, 0.5299], ["O", 0.3763, 0.6935, 0.6245], ["O", 0.2771, 0.159, 0.7573], ["La", 0.2869, 0.476, 0.8671], ["O", 0.5951, 0.8248, 0.6105], ["O", 0.641, 0.5826, 0.4725], ["La", 0.3146, 0.0857, 0.6882], ["O", 0.6868, 0.8621, 0.491], ["Sc", 0.7193, 0.7036, 0.6118], ["La", 0.1286, 0.8211, 0.697], ["La", 0.2398, 0.7786, 0.9348], ["O", 0.4189, 0.2039, 0.5863], ["La", 0.2482, 0.8079, 0.8299], ["Sc", 0.0388, 0.5425, 0.587], ["O", 0.3948, 0.9064, 0.4682], ["La", 0.3663, 0.1516, 0.8243], ["O", 0.1191, 0.1461, 0.9838], ["La", 0.2586, 0.5275, 0.5013], ["O", 0.0834, 0.6641, 0.9681], ["O", 0.7013, 0.1862, 0.6412], ["O", 0.0617, 0.4431, 0.64], ["O", 0.208, 0.5178, 0.5718], ["La", 0.8168, 0.3869, 0.7525], ["La", 0.2641, 0.555, 0.6593], ["Sc", 0.712, 0.8178, 0.7182], ["La", 0.1927, 0.9886, 0.5223], ["O", 0.4402, 0.7383, 0.7947], ["O", 0.5502, 0.1815, 0.9604], ["La", 0.5234, 0.684, 0.9131], ["O", 0.1944, 0.3333, 0.5051], ["O", 0.607, 0.657, 0.9777], ["La", 0.5966, 0.0943, 0.7337], ["La", 0.8188, 0.8906, 0.9017], ["O", 0.1011, 0.6883, 0.6358], ["La", 0.2539, 0.306, 0.5851], ["O", 0.0838, 0.5896, 0.4698], ["O", 0.7671, 0.4668, 0.6896], ["O", 0.3964, 0.6664, 0.5361], ["O", 0.9547, 0.569, 0.798], ["O", 0.902, 0.1529, 0.5802], ["Sc", 0.0206, 0.7345, 0.498], ["La", 0.9106, 0.0574, 0.7151], ["Sc", 0.8811, 0.7019, 0.7723], ["O", 0.733, 0.0276, 0.9454], ["La", 0.5487, 0.8932, 0.8234], ["O", 0.4693, 0.219, 0.6966], ["O", 0.1422, 0.1494, 0.5598], ["La", 0.9252, 0.5808, 0.6754], ["O", 0.1126, 0.1129, 0.4692], ["O", 0.901, 0.7868, 0.8285], ["O", 0.6111, 0.5622, 0.8678], ["O", 0.6539, 0.6522, 0.5577], ["O", 0.1232, 0.0261, 0.7072], ["O", 0.1622, 0.4233, 0.9315], ["Sc", 0.4666, 0.8227, 0.6514], ["La", 0.6954, 0.1817, 0.8276], ["Sc", 0.9764, 0.8019, 0.6027], ["O", 0.932, 0.3001, 0.966], ["O", 0.1666, 0.5907, 0.8296], ["O", 0.7608, 0.458, 0.9425], ["O", 0.0081, 0.6792, 0.7289], ["O", 0.8924, 0.4026, 0.4706], ["O", 0.335, 0.5958, 0.9281], ["La", 0.8012, 0.9887, 0.5236], ["O", 0.5411, 0.4851, 0.7313], ["La", 0.4974, 0.547, 0.5828], ["O", 0.6139, 0.011, 0.5588], ["Sc", 0.0059, 0.6464, 0.85], ["Sc", 0.7502, 0.4621, 0.8734], ["La", 0.1328, 0.5432, 0.7597], ["Sc", 0.3884, 0.8096, 0.74], ["La", 0.977, 0.4893, 0.947], ["O", 0.7341, 0.2916, 0.8841], ["O", 0.3605, 0.9254, 0.5605], ["O", 0.3042, 0.0284, 0.9443], ["O", 0.4621, 0.9583, 0.7596], ["La", 0.5388, 0.8142, 0.5337], ["O", 0.9922, 0.0393, 0.7793], ["O", 0.1972, 0.2134, 0.6466], ["O", 0.7208, 0.9752, 0.6951], ["La", 0.2445, 0.7471, 0.5747], ["O", 0.9117, 0.5431, 0.8844], ["O", 0.5382, 0.7669, 0.7043], ["O", 0.6941, 0.9816, 0.7899], ["La", 0.5072, 0.9975, 0.9296], ["O", 0.4221, 0.4459, 0.483], ["O", 0.5184, 0.0615, 0.8611], ["O", 0.39, 0.4536, 0.8068], ["O", 0.9807, 0.9192, 0.4877], ["La", 0.9928, 0.2532, 0.522], ["O", 0.1152, 0.7638, 0.8815]]}, "definitions": "The barrier for holes is the channel's valence edge less the insulator's, and that for electrons is the insulator's conduction edge less the channel's. By our own rule, the glass's valence edge passes over one filled level for every 20 anions, which in oxides usually puts it 0.2 to 0.7 eV under the highest, and with nitrogen can put it further. Its conduction edge passes over up to as many empty levels that are spread over fewer than ten atoms.", "run_times": ["r²SCAN and HSE06 on the channel's crystal in our DFT code (8 atoms): 279 s on 16 vCPUs (AMD EPYC).", "melt, quench and vibrations of the glass with PET-MAD, 6 runs (100 atoms): 1,691 to 1,967 s each on 4 vCPUs (AMD EPYC).", "r²SCAN relaxation of the glass in our DFT code, 6 runs (100 atoms): 163 to 811 s each on 16 vCPUs (AMD EPYC, Intel Xeon).", "levels of the glass in our DFT code, once with HSE06 and twice with dielectric-dependent PBE0, 6 runs (100 atoms): 260 to 1,423 s each on 16 vCPUs (AMD EPYC, Intel Xeon).", "melt and quench of the insulator on the channel with PET-MAD, 10 runs (225 atoms): 645 to 1,132 s each on 16 vCPUs (AMD EPYC, Intel Xeon).", "r²SCAN relaxation of the stack in our DFT code, 10 runs (225 atoms): 244 to 1,208 s each on 16 vCPUs (AMD EPYC, Intel Xeon)."]}